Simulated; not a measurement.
{"formula": "Y6NiSi2S14", "space_group": "P3", "property": "infrared spectrum", "method": {"name": "r²SCAN, from the harmonic vibrations at Γ and the Born charges, with those charges from Berry phases, and with the electronic permittivity in PBEsol+U (U = 6.2 eV on Ni)", "program": "dft", "known_error": "In our tests of r²SCAN on 200 measured infrared and Raman lines of 41 crystals, half of the frequencies were within 1.6% and nine in ten within 7%, soft ones worst, but no intensity was compared with a measurement; none of those tests was on a magnet."}, "notes": ["By symmetry, the optical modes are 22A + 22E, seen in both Raman and infrared spectra.", "Only a few kinds of bond are examined in naming a mode's motion, so it may also stretch others.", "The lines are at their harmonic, transverse frequencies. Stability away from Γ wasn't calculated. Intensities are areas, averaged over directions and for a mole of the formula as it's written. A relative one has the largest as 100. Brackets give the direction of the field that is absorbed. Only the main shares of the kinetic energy are given.", "The remaining notes are on the crystal's structure and ground state.", "r²SCAN can choose the wrong magnetic order, or give one to a crystal that really has none."], "caution": "Some of these results are doubtful; see the notes after them.", "structure": {"cell": {"a": 9.803, "c": 5.69}, "sites": [["Y", "3d", 0.1309, 0.3555, 0], ["Y", "3d", 0.3572, 0.2266, 0.4992], ["Ni", "1a", 0, 0, 0.2883], ["Si", "1b", "1/3", "2/3", 0.41], ["Si", "1c", "2/3", "1/3", 0.9167], ["S", "1b", "1/3", "2/3", 0.7787], ["S", "1c", "2/3", "1/3", 0.285], ["S", "3d", 0.0898, 0.2456, 0.5212], ["S", "3d", 0.1052, 0.5818, 0.2625], ["S", "3d", 0.2426, 0.1508, 0.0491], ["S", "3d", 0.5222, 0.1053, 0.769]], "relaxed_in": "r²SCAN", "starting_structure": "a guess, made by putting other elements into another crystal's structure, and relaxing or resizing it with learned potentials"}, "values": {"infrared_active_lines": 44, "strongest_line_cm-1": 290, "its_intensity_km_per_mol": 1910, "total_intensity_km_per_mol": 11644, "highest_polar_longitudinal_frequency_cm-1": 576, "lines": [{"frequency_cm-1": 61, "symmetry": "A (∥ c)", "relative_intensity": 5, "raman_active": true, "kinetic_energy": "Y 72%, S 24%"}, {"frequency_cm-1": 94, "symmetry": "E (⊥ c)", "relative_intensity": 0, "raman_active": true, "kinetic_energy": "Y 72%, S 24%"}, {"frequency_cm-1": 98, "symmetry": "E (⊥ c)", "relative_intensity": 2, "raman_active": true, "kinetic_energy": "Y 90%"}, {"frequency_cm-1": 100, "symmetry": "A (∥ c)", "relative_intensity": 11, "raman_active": true, "kinetic_energy": "Ni 45%, Y 27%, S 27%"}, {"frequency_cm-1": 105, "symmetry": "E (⊥ c)", "relative_intensity": 0, "raman_active": true, "kinetic_energy": "Y 79%, S 18%"}, {"frequency_cm-1": 107, "symmetry": "A (∥ c)", "relative_intensity": 2, "raman_active": true, "kinetic_energy": "Y 69%, S 18%"}, {"frequency_cm-1": 116, "symmetry": "A (∥ c)", "relative_intensity": 2, "raman_active": true, "kinetic_energy": "Y 80%"}, {"frequency_cm-1": 132, "symmetry": "E (⊥ c)", "relative_intensity": 2, "raman_active": true, "kinetic_energy": "Y 40%, Ni 36%, S 21%"}, {"frequency_cm-1": 138, "symmetry": "E (⊥ c)", "relative_intensity": 1, "raman_active": true, "kinetic_energy": "Y 74%, S 17%"}, {"frequency_cm-1": 141, "symmetry": "E (⊥ c)", "relative_intensity": 4, "raman_active": true, "kinetic_energy": "S 48%, Y 32%"}, {"frequency_cm-1": 154, "symmetry": "E (⊥ c)", "relative_intensity": 55, "raman_active": true, "kinetic_energy": "S 57%, Y 34%"}, {"frequency_cm-1": 155, "symmetry": "A (∥ c)", "relative_intensity": 15, "raman_active": true, "kinetic_energy": "Y 59%, S 34%"}, {"frequency_cm-1": 159, "symmetry": "A (∥ c)", "relative_intensity": 20, "raman_active": true, "kinetic_energy": "S 53%, Y 34%"}, {"frequency_cm-1": 161, "symmetry": "E (⊥ c)", "relative_intensity": 5, "raman_active": true, "kinetic_energy": "S 52%, Y 28%, Si 19%"}, {"frequency_cm-1": 168, "symmetry": "A (∥ c)", "relative_intensity": 52, "raman_active": true, "kinetic_energy": "S 48%, Y 30%, Ni 20%"}, {"frequency_cm-1": 173, "symmetry": "E (⊥ c)", "relative_intensity": 11, "raman_active": true, "kinetic_energy": "S 70%, Y 19%"}, {"frequency_cm-1": 183, "symmetry": "E (⊥ c)", "relative_intensity": 3, "raman_active": true, "kinetic_energy": "S 77%"}, {"frequency_cm-1": 188, "symmetry": "A (∥ c)", "relative_intensity": 3, "raman_active": true, "kinetic_energy": "S 60%, Y 29%"}, {"frequency_cm-1": 196, "symmetry": "E (⊥ c)", "relative_intensity": 0, "raman_active": true, "kinetic_energy": "S 85%"}, {"frequency_cm-1": 200, "symmetry": "A (∥ c)", "relative_intensity": 1, "raman_active": true, "kinetic_energy": "Y 79%, S 20%"}, {"frequency_cm-1": 204, "symmetry": "E (⊥ c)", "relative_intensity": 22, "raman_active": true, "kinetic_energy": "S 88%"}, {"frequency_cm-1": 211, "symmetry": "A (∥ c)", "relative_intensity": 0, "raman_active": true, "kinetic_energy": "S 89%", "motion": "turns SiS₄ groups"}, {"frequency_cm-1": 213, "symmetry": "E (⊥ c)", "relative_intensity": 46, "raman_active": true, "kinetic_energy": "S 73%, Ni 16%", "motion": "stretches Ni–S"}, {"frequency_cm-1": 224, "symmetry": "A (∥ c)", "relative_intensity": 0, "raman_active": true, "kinetic_energy": "S 88%"}, {"frequency_cm-1": 225, "symmetry": "A (∥ c)", "relative_intensity": 0, "raman_active": true, "kinetic_energy": "S 76%, Y 18%"}, {"frequency_cm-1": 233, "symmetry": "E (⊥ c)", "relative_intensity": 0, "raman_active": true, "kinetic_energy": "S 91%", "motion": "bends SiS₄ groups"}, {"frequency_cm-1": 241, "symmetry": "E (⊥ c)", "relative_intensity": 6, "raman_active": true, "kinetic_energy": "S 92%", "motion": "bends SiS₄ groups"}, {"frequency_cm-1": 250, "symmetry": "E (⊥ c)", "relative_intensity": 2, "raman_active": true, "kinetic_energy": "S 90%"}, {"frequency_cm-1": 250, "symmetry": "A (∥ c)", "relative_intensity": 5, "raman_active": true, "kinetic_energy": "S 83%"}, {"frequency_cm-1": 268, "symmetry": "A (∥ c)", "relative_intensity": 3, "raman_active": true, "kinetic_energy": "S 89%"}, {"frequency_cm-1": 277, "symmetry": "A (∥ c)", "relative_intensity": 2, "raman_active": true, "kinetic_energy": "S 97%"}, {"frequency_cm-1": 288, "symmetry": "E (⊥ c)", "relative_intensity": 13, "raman_active": true, "kinetic_energy": "S 92%", "motion": "bends SiS₄ groups"}, {"frequency_cm-1": 290, "symmetry": "E (⊥ c)", "relative_intensity": 100, "raman_active": true, "kinetic_energy": "S 87%"}, {"frequency_cm-1": 293, "symmetry": "A (∥ c)", "relative_intensity": 0, "raman_active": true, "kinetic_energy": "S 90%"}, {"frequency_cm-1": 300, "symmetry": "A (∥ c)", "relative_intensity": 20, "raman_active": true, "kinetic_energy": "S 82%, Si 15%", "motion": "bends SiS₄ groups"}, {"frequency_cm-1": 315, "symmetry": "A (∥ c)", "relative_intensity": 0, "raman_active": true, "kinetic_energy": "S 89%"}, {"frequency_cm-1": 319, "symmetry": "E (⊥ c)", "relative_intensity": 19, "raman_active": true, "kinetic_energy": "S 94%"}, {"frequency_cm-1": 324, "symmetry": "E (⊥ c)", "relative_intensity": 13, "raman_active": true, "kinetic_energy": "S 94%"}, {"frequency_cm-1": 402, "symmetry": "A (∥ c)", "relative_intensity": 0, "raman_active": true, "kinetic_energy": "S 99%", "motion": "stretches Si–S symmetrically"}, {"frequency_cm-1": 404, "symmetry": "A (∥ c)", "relative_intensity": 0, "raman_active": true, "kinetic_energy": "S 100%", "motion": "stretches Si–S symmetrically"}, {"frequency_cm-1": 506, "symmetry": "E (⊥ c)", "relative_intensity": 98, "raman_active": true, "kinetic_energy": "Si 60%, S 40%", "motion": "stretches Si–S antisymmetrically"}, {"frequency_cm-1": 526, "symmetry": "E (⊥ c)", "relative_intensity": 0, "raman_active": true, "kinetic_energy": "Si 60%, S 40%", "motion": "stretches Si–S antisymmetrically"}, {"frequency_cm-1": 559, "symmetry": "A (∥ c)", "relative_intensity": 58, "raman_active": true, "kinetic_energy": "Si 60%, S 40%", "motion": "stretches Si–S antisymmetrically"}, {"frequency_cm-1": 565, "symmetry": "A (∥ c)", "relative_intensity": 2, "raman_active": true, "kinetic_energy": "Si 62%, S 38%", "motion": "stretches Si–S antisymmetrically"}]}, "ground_state": {"method": "r²SCAN", "program": "dft", "energy_above_hull_meV_per_atom": 0, "magnetic_order": "ferromagnetic", "kind_of_order_is_decided_in_this_method": false}, "notes_on_the_results": {"notes": ["Those differ slightly, which adds to the error of any difference between the runs, and can by itself fail a check.", "HSE06 gave no electronic permittivity. The response to a field didn't converge with the k-points of our usual mesh, and no finer one was run. So PBEsol stood in for HSE06, with a U of 6.2 eV on Ni. In our tests PBEsol+U's value was 8 to 34% above HSE06's in seven magnets, and 81% in one with a narrow gap, so it doesn't compare well with another crystal's in HSE06.", "The second strongest line, at 506 cm⁻¹, is 98% as strong as the strongest, so a small error could make them change places.", "The Born charges, as means over directions and each element's atoms, are 3.96 for Y, 1.28 for Ni, 2.93 for Si and −2.21 for S. A line's dipole needn't follow from the mean Born charges, since their principal values run from 3.19 to 4.93 for Y and from −2.91 to −1.53 for S.", "The remaining notes are on the crystal's structure and ground state.", "The magnetic order is undecided, since the lowest states are too close to rank with confidence.", "The gap depends on the order: in r²SCAN and on the same k-points, another state, with opposed spins and no net moment, has a gap that is 0.06 eV wider.", "Without a U, the gap in r²SCAN of a compound with moments on an open d shell can be several times too narrow."]}, "run_times": {"this_property": ["r²SCAN finite-difference Γ-point phonons with their ground state (23 atoms, 36 k-points, spin-polarised): 18 min on 16 vCPUs (Intel Xeon).", "r²SCAN single point with Berry-phase polarisation, 47 runs (23 atoms, 45 k-points, spin-polarised): 25 to 75 s each on 16 vCPUs (Intel Xeon), summing to 36 min.", "HSE06 single point (23 atoms, 9 k-points, spin-polarised): 39 s on 16 vCPUs (Intel Xeon).", "HSE06 DFPT permittivity and Born charges with their ground state (23 atoms, 9 k-points, spin-polarised): 14 min on 32 vCPUs (Intel Xeon).", "PBEsol+U single point (23 atoms, 24 k-points, spin-polarised): 40 s on 4 vCPUs (Intel Xeon).", "PBEsol+U single point (23 atoms, 112 k-points, spin-polarised): 33 s on 16 vCPUs (Intel Xeon).", "PBEsol+U single point with band energies, 3 runs (23 atoms, 112 k-points, spin-polarised): from 23 s (bands at 7 k-points) to 44 s (bands at 32 k-points) on 16 vCPUs (Intel Xeon), summing to 95 s.", "PBEsol+U DFPT permittivity and Born charges with their ground state (23 atoms, 9 k-points, spin-polarised): 72 s on 16 vCPUs (Intel Xeon).", "PBEsol+U DFPT permittivity and Born charges with their ground state (23 atoms, 36 k-points, further k-points of its own for the field's response, spin-polarised): 2.6 min on 16 vCPUs (Intel Xeon).", "Together these used 24 vCPU-hours."]}}